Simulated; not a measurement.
{"formula": "Pt2Ge", "space_group": "P-62m", "property": "plasma frequency and Fermi velocity", "method": {"name": "r²SCAN", "program": "The DFT code and BoltzTraP2 26.3.1", "known_error": "In our tests on 28 metals, its plasma frequencies missed the measured ones by 13% in the median and were mostly too high, most of all in the magnets Fe and FeSn, at 1.7 and 2.6 times the measured."}, "notes": ["BoltzTraP2 interpolated the bands from 336 irreducible k-points. The sums over the Fermi surface are at 300 K, without spin–orbit coupling. The plasma frequency is Drude's, unscreened. All electrons are taken to have one mean free path λ, which isn't calculated. Correlations that make electrons heavier are left out.", "The remaining notes are on the crystal's structure and ground state.", "A real form can lie above another if it is made at high pressure or temperature. DFT can also misrank two forms, as r²SCAN puts rutile above anatase, and hcp Co above bcc."], "values": {"plasma_frequency_eV": 4.26, "rms_fermi_velocity_1e5_m_per_s": 7.5, "resistivity_times_mean_free_path_1e-16_ohm_m2": 20.9, "lowest_plasma_frequency_eV": 3.77, "highest_plasma_frequency_eV": 5.1, "resistivity_times_mean_free_path_along_best_axis_1e-16_ohm_m2": 14.6, "resistivity_times_mean_free_path_along_worst_axis_1e-16_ohm_m2": 26.5}, "structure": {"cell": {"a": 6.724, "c": 3.558}, "sites": [["Pt", "3f", 0.3783, 0, 0], ["Pt", "3g", 0.7172, 0, 0.5], ["Ge", "1a", 0, 0, 0], ["Ge", "2d", "1/3", "2/3", 0.5]], "relaxed_in": "r²SCAN", "starting_structure": "a calculated one from the Materials Project"}, "ground_state": {"method": "r²SCAN", "program": "dft", "energy_above_hull_meV_per_atom": 68, "magnetic_order": "none"}, "notes_on_the_results": {"notes": ["The plasma frequency is 3.77 eV in the ab plane and 5.10 along c, with a root mean square of 4.26.", "The resistivity times λ is 26.5 × 10⁻¹⁶ Ω m² in the ab plane and 14.6 along c, with a harmonic mean of 20.9.", "The remaining notes are on the crystal's structure and ground state.", "The crystal lies 68 meV per atom above another structure of this formula, one built by analogy with a form of Pt₂Si, in space group I4/mmm."]}, "run_times": {"this_property": ["r²SCAN single point with band energies, 2 runs (9 atoms, 396 k-points): 33 s (bands at 56 k-points) and 59 s (bands at 140 k-points) on 4 vCPUs (Intel Xeon).", "r²SCAN single point with band energies, 3 runs (9 atoms, 396 k-points): from 20 s (bands at 336 k-points) to 42 s (bands at 320 k-points) on 16 vCPUs, summing to 93 s.", "BoltzTraP2, band interpolation and Boltzmann transport, 3 runs (9 atoms, 4 bands): from 8 s (336 irreducible k-points) to 11 s (56 irreducible k-points) on 4 vCPUs (Intel Xeon), summing to 28 s.", "Together these used 33 vCPU-minutes."]}}